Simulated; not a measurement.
{"formula": "CaSeO3", "space_group": "P2_1/c", "property": "lattice thermal conductivity", "of": {"temperature_K": 300}, "method": {"name": "the phonons' Boltzmann equation with three-phonon, four-phonon and isotope scattering, and wave-like tunnelling between branches, on forces from r²SCAN", "program": "The DFT code, phono3py 4.13 and FourPhonon 1.3, with our own scripts for the force constants", "known_error": "In our test of r²SCAN near 300 K on 44 crystals that are bonded in three dimensions, it lay typically 13% above single crystals' measured values and 50% above polycrystals', and one in ten was off by a factor of 2."}, "notes": ["The crystal is taken as perfectly ordered, and any mixing of its elements on one kind of site, as in a solid solution, would usually lower the conductivity, and greatly if their masses differ widely.", "The conductivity is a mean over directions, for the perfect lattice as it is at 0 K, whether or not that survives to this temperature.", "The force constants were fitted to the forces in 70 randomly displaced supercells, with Born charges found by perturbation theory with r²SCAN.", "The strongest bonds set the cubic forces' share, which says little of a loosely held atom.", "The carriers' medians are weighted by the heat that each mode carries, and that of the free path needn't be the product of the other two. These medians follow whichever modes still carry the heat, so more scattering can raise them.", "Branches are counted from the lowest at each wavevector.", "The phonons' mesh has 343 wavevectors, and a listed mode's share of the heat is that of all its equivalent wavevectors together. The modes nearest Γ also stand for the longer waves that the mesh misses, so their shares, and those of the lowest frequencies, depend on the mesh.", "Tunnelling between branches is in the conductivity, and is left out of the shares of the heat and of the medians.", "The grains' walls are taken to scatter every phonon. The values by axis within one grain have the bulk crystal's tunnelling.", "An element's sites are numbered in the order in which the structure lists them.", "Wavevectors q are in the reciprocal axes of the conventional cell.", "The remaining notes are on the crystal's structure and ground state.", "The gap in r²SCAN is typically 20 to 30% too narrow, by our tests."], "caution": "The crystal's structure or ground state is in some doubt; see the notes after the results.", "values": {"conductivity_W_per_m_K": 2.9, "conductivity_by_axis_W_per_m_K": {"a": 2.2, "b": 3.4, "c": 3.1}, "principal_conductivities_W_per_m_K": [2.1, 3.3, 3.4], "isotopically_pure_conductivity_W_per_m_K": 2.9, "conductivity_in_100_nm_grains_W_per_m_K": 2.3, "conductivity_by_axis_within_one_100_nm_grain_W_per_m_K": {"a": 1.7, "b": 2.8, "c": 2.4}, "frequency_below_which_heat_is_carried_in_100_nm_grains_cm-1": {"50%": 68, "90%": 201}, "percent_of_heat_by_the_lowest_three_branches_in_100_nm_grains": 64, "lattice_thermal_diffusivity_mm2_per_s": 1.3, "isochoric_heat_capacity_MJ_per_m3_K": 2.28, "heat_carriers": {"median_free_path_nm": 17, "median_speed_km_per_s": 2.8, "median_lifetime_ps": 5.5, "percent_of_heat_capacity_that_carries_half_the_heat": 1.0}, "frequency_below_which_heat_is_carried_cm-1": {"50%": 58, "90%": 164}, "percent_of_heat_by_frequency_cm-1": {"0 to 25": 11, "25 to 50": 29, "50 to 75": 25, "75 to 100": 12, "100 to 125": 8, "125 to 150": 5, "150 to 175": 2, "175 to 200": 1, "200 to 225": 2, "225 to 250": 1, "over 250": 5}, "percent_of_heat_by_branch": {"1": 30, "2": 23, "3": 19, "4": 4, "5": 2, "6": 2, "7 to 60": 21}, "modes_that_carry_the_most_heat": [{"branch": 1, "at": "q = (1/7, 0, −1/7)", "equivalent_wavevectors": 2, "frequency_cm-1": 16, "speed_km_per_s": 2.8, "lifetime_ps": 57, "percent_of_heat": 2.9}, {"branch": 1, "at": "q = (1/7, 1/7, −1/7)", "equivalent_wavevectors": 4, "frequency_cm-1": 27, "speed_km_per_s": 2.9, "lifetime_ps": 30, "percent_of_heat": 2.7}, {"branch": 3, "at": "q = (0, 1/7, 0)", "equivalent_wavevectors": 2, "frequency_cm-1": 45, "speed_km_per_s": 6.1, "lifetime_ps": 11, "percent_of_heat": 2.5}, {"branch": 1, "at": "q = (0, 0, 1/7)", "equivalent_wavevectors": 2, "frequency_cm-1": 17, "speed_km_per_s": 2.6, "lifetime_ps": 57, "percent_of_heat": 2.3}, {"branch": 2, "at": "q = (0, 1/7, 0)", "equivalent_wavevectors": 2, "frequency_cm-1": 23, "speed_km_per_s": 3.3, "lifetime_ps": 33, "percent_of_heat": 2.1}, {"branch": 3, "at": "q = (1/7, 0, −1/7)", "equivalent_wavevectors": 2, "frequency_cm-1": 36, "speed_km_per_s": 4.6, "lifetime_ps": 15, "percent_of_heat": 2.0}, {"branch": 3, "at": "q = (0, 1/7, 1/7)", "equivalent_wavevectors": 4, "frequency_cm-1": 58, "speed_km_per_s": 5.3, "lifetime_ps": 6.2, "percent_of_heat": 1.8}, {"branch": 3, "at": "q = (1/7, 1/7, −1/7)", "equivalent_wavevectors": 4, "frequency_cm-1": 55, "speed_km_per_s": 5.2, "lifetime_ps": 5.8, "percent_of_heat": 1.6}], "heat_capacity_weighted_anharmonic_linewidth_percent_of_frequency": 2.6, "cubic_forces_at_classical_thermal_displacements_percent_of_harmonic": 16, "four_phonon_percent_of_heat_carrying_phonons_scattering": 10, "tunnelling_percent_of_conductivity": 13}, "structure": {"cell": {"a": 6.4, "b": 6.795, "c": 8.184, "beta": 127.21}, "sites": [["Ca", "4e", 0.1502, 0.1282, 0.3757], ["Se", "4e", 0.3548, 0.6624, 0.5976], ["O", "4e", 0.0862, 0.6853, 0.9812], ["O", "4e", 0.2108, 0.028, 0.9307], ["O", "4e", 0.3972, 0.5837, 0.8129]], "relaxed_in": "r²SCAN", "starting_structure": "a calculated one from the Materials Project"}, "ground_state": {"method": "r²SCAN", "program": "dft", "energy_above_hull_meV_per_atom": 0, "magnetic_order": "none"}, "notes_on_the_results": {"notes": ["The direction of the lowest principal value lies 13° from a.", "The conductivity would be 11% higher without four-phonon scattering, and unchanged in the relaxation-time approximation.", "Our own correction for the longest sound waves, which phono3py's mesh samples poorly, gives 13% of the conductivity.", "Tunnelling isn't calculated again for the mean values without four-phonon scattering, with one isotope of each element and in grains, but is held at 0.38 W/(m K).", "By the fitted force constants, the lowest optical mode at Γ is 90 cm⁻¹, with 49% of its kinetic energy on Se, 32% on O (17% on O1) and 19% on Ca; and the lowest mode of the waves that double the cell, at q = (1/2, 0, 1/2), is 58 cm⁻¹, with 45% of its kinetic energy on Se, 30% on O (12% on O1 and 10% on O3) and 24% on Ca.", "A separate calculation of its harmonic spectrum, by frozen waves, found no imaginary mode at its own wavevectors.", "The remaining notes are on the crystal's structure and ground state.", "Learned potentials relaxed some other structures of this formula and put them higher, and DFT didn't calculate them, so one may still be lower."]}, "run_times": {"this_property": ["Drawing of randomly displaced supercells: 3 s on 4 vCPUs (AMD EPYC).", "r²SCAN single point, 62 runs: from 9 s (100 atoms, 2 k-points) to 25 s (100 atoms, 2×2×2 k-mesh) on 16 vCPUs (AMD EPYC), summing to 15 min.", "r²SCAN single point, 12 runs: from 18 s (80 atoms, 2 k-points) to 31 s (60 atoms, 4 k-points) on 4 vCPUs (AMD EPYC), summing to 5.1 min.", "r²SCAN DFPT permittivity and Born charges with their ground state (20 atoms, 36 k-points, further k-points of its own for the field's response): 12 s on 16 vCPUs (AMD EPYC).", "phono3py and FourPhonon, phonon Boltzmann transport with three-phonon scattering and randomly sampled four-phonon processes, after a fit of force constants to given forces (20 atoms, 343 three-phonon q-points): 7.2 min on 16 vCPUs (AMD EPYC).", "Together these used 6.2 vCPU-hours."]}}